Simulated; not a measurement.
{"material": "amorphous Al₅₀Si₂₄Zr₁₄Hf₁₂ oxynitride with 9% N", "nominal_atomic_percent": {"Al": 18.69, "Hf": 4.49, "N": 5.64, "O": 56.98, "Si": 8.97, "Zr": 5.23}, "how_its_cells_were_made": "The learned potential PET-MAD-S 1.6 cooled 6 melts of about 100 atoms (starting temperature 3600 to 4000 K) at 80 to 89 K/ps, with its pressure corrected to DFT's, to 45% of their starting temperature, and then to 300 K in a few ps. VASP, in r²SCAN+rVV10 without spin, then relaxed each glass's atoms and volume at 0 K. Springs kept the hot anions from pairing. So fast a quench leaves more disorder than a real glass has, and the composition may really crystallise or unmix.", "cell": "Number 4 of 6. One cell's values scatter about the glass's.", "atoms_in_the_cell": {"Al": 20, "Hf": 5, "N": 6, "O": 59, "Si": 9, "Zr": 5}, "structure": {"method": "A learned potential's quench, last relaxed in r²SCAN+rVV10 by our DFT code.", "cubic_cell_side_angstrom": 10.758, "positions_angstrom": {"Al": [[7.18, 9.17, 8.37], [0.07, 9.79, 2.2], [10.0, 4.61, 3.84], [8.39, 3.43, 8.73], [1.6, 1.78, 6.91], [2.3, 3.49, 3.94], [8.65, 8.44, 0.62], [3.88, 10.59, 5.45], [10.56, 6.0, 1.54], [5.06, 3.3, 2.36], [10.29, 8.97, 9.18], [4.59, 4.45, 6.61], [0.24, 1.69, 4.41], [1.29, 7.41, 7.73], [5.22, 6.39, 9.29], [9.37, 3.48, 0.69], [8.69, 8.47, 6.13], [9.41, 0.61, 7.52], [9.61, 0.27, 0.04], [3.56, 0.65, 10.57]], "Hf": [[2.96, 8.33, 3.33], [0.86, 9.89, 5.61], [5.38, 8.67, 0.38], [4.86, 7.91, 6.55], [9.08, 6.37, 9.09]], "N": [[5.55, 6.67, 4.92], [3.46, 4.78, 5.1], [8.48, 8.34, 9.41], [9.85, 4.19, 9.71], [7.97, 7.68, 4.55], [2.47, 0.19, 6.82]], "O": [[9.04, 7.0, 7.05], [4.67, 9.01, 4.8], [8.5, 9.99, 6.95], [5.12, 10.7, 0.27], [3.87, 2.21, 9.87], [10.72, 0.91, 6.29], [4.52, 8.78, 2.16], [1.51, 5.94, 1.18], [10.04, 0.08, 9.06], [4.7, 1.06, 4.53], [2.49, 9.96, 4.46], [10.13, 6.43, 3.26], [8.59, 2.19, 7.47], [1.74, 2.38, 5.26], [1.03, 4.81, 4.37], [10.16, 4.31, 2.06], [1.4, 8.7, 2.32], [3.55, 3.36, 7.52], [4.32, 4.85, 9.58], [4.68, 9.94, 7.12], [0.43, 8.98, 7.47], [5.66, 4.36, 3.57], [1.15, 2.37, 2.94], [3.02, 10.17, 9.47], [8.12, 4.88, 7.77], [6.79, 5.78, 9.96], [3.88, 6.3, 2.8], [2.93, 8.23, 7.64], [6.26, 4.05, 6.19], [10.69, 0.65, 1.46], [8.83, 1.89, 0.02], [5.87, 1.76, 2.25], [0.24, 7.18, 9.12], [0.08, 0.0, 3.89], [6.89, 0.1, 8.93], [2.52, 0.92, 1.16], [9.76, 2.91, 4.51], [2.06, 4.23, 9.73], [4.27, 6.98, 0.05], [7.23, 1.69, 4.56], [1.46, 5.88, 6.89], [2.26, 7.26, 4.91], [5.65, 8.2, 9.09], [6.85, 3.14, 9.68], [8.01, 10.33, 0.58], [8.52, 4.93, 4.87], [6.65, 10.24, 3.43], [10.34, 9.32, 0.26], [5.0, 6.04, 7.48], [9.37, 6.72, 0.51], [0.63, 2.69, 0.31], [10.27, 8.44, 5.04], [5.28, 4.22, 0.9], [7.8, 4.14, 1.1], [6.95, 8.03, 1.43], [6.82, 8.15, 6.85], [9.36, 8.79, 2.48], [3.3, 3.67, 2.43], [0.87, 2.49, 8.32]], "Si": [[0.62, 3.44, 9.58], [6.65, 4.38, 0.04], [1.19, 1.7, 1.48], [2.0, 5.73, 5.38], [4.67, 5.53, 4.05], [6.08, 0.96, 3.68], [3.47, 3.57, 9.12], [3.21, 9.9, 7.92], [9.44, 7.8, 3.77]], "Zr": [[7.37, 6.04, 6.1], [6.83, 1.03, 10.58], [7.97, 3.06, 5.64], [3.3, 5.38, 0.91], [6.27, 8.33, 3.49]]}}, "density": {"method": "The volume that VASP's r²SCAN+rVV10 gave after the learned potential's quench.", "known_error": "It was 4% from the measured density (root mean square) in 45 oxide glasses and dense films.", "g_per_cm3": 4.23}, "thermal_conductivity": {"method": "Calculated by the harmonic theory of Allen and Feldman, in r²SCAN+rVV10 without spin, by our plane-wave PAW DFT code. That relaxed the cell's atoms again at its volume, to 0.003 eV/Å, and found its force constants by perturbation theory, at 500 eV and Γ. They were interpolated to 4×4×4 wavevectors, with the long-ranged forces of the Born charges. A mode's diffusivity sums its couplings to the others by the heat flux, and we gave that sum's delta function a Gaussian's standard deviation of 1.4 meV, which is four spacings of the lower half of the modes. The modes have Bose–Einstein statistics, and the structure is frozen at every temperature. Anharmonicity, the long free paths of sound waves, any electrons' heat and a film's interfaces are left out.", "known_error": "It usually reads low, and it failed its check on films. For about 55 bulk oxide glasses at room temperature, it gave a median 0.8 of the measured value, and 0.65 to 1.1 for eight in ten. About a quarter of those were measured as diffusivities, which we multiplied by our own heat capacities. For 19 oxide and nitride films the median was 0.8 too, but that range was 0.5 to 1.6, and it predicted the changes between one laboratory's films no better than assuming none. In–Zn and In–Ga–Zn oxides read 0.45 to 0.75, and no oxide of Hf or Zr could be checked. Other temperatures are nearly unchecked, and the cold values can be much lower still, as Si₃N₄'s was at 100 K.", "at_300_k_w_per_m_k": 0.928, "along_x_y_and_z_at_300_k_w_per_m_k": [0.887, 0.94, 0.958], "by_temperature_w_per_m_k": {"100 K": 0.392, "150 K": 0.587, "200 K": 0.735, "250 K": 0.846, "300 K": 0.928, "400 K": 1.04, "500 K": 1.1, "600 K": 1.14}}, "dielectric_response": {"method": "Perturbation theory in r²SCAN+rVV10 by our DFT code, on a shifted 2×2×2 mesh, with the ions' part from the harmonic modes at Γ. One soft mode can dominate that part in a cell.", "known_error": "These weren't themselves checked against measurements. In 356 oxide cells both constants were a median 2% above those of a method in VASP, whose static constant erred by about 25% against measured oxides. That one was 1.6 to 1.8 times too high for five of nine films with much La or Zr, and only 0.4 to 0.6 of the four highest measured constants, those of Nb₂O₅, SrTa₂O₆, LaLuO₃ and a bismuth borate.", "electronic_dielectric_constant": 3.24, "static_dielectric_constant": 10.2, "mean_born_charges_e": {"Al": 2.89, "Hf": 4.46, "N": -2.37, "O": -1.99, "Si": 3.25, "Zr": 4.51}}, "run_times": ["r²SCAN+rVV10 relaxation, perturbation theory with a field and Allen–Feldman sums in our DFT code (104 atoms): 845 s on 16 vCPUs (AMD EPYC)."]}